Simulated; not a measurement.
{"formula": "CsRb2KAu4", "space_group": "R-3m", "property": "spin–orbit splittings at the band edges", "method": {"name": "r²SCAN with spin–orbit coupling", "program": "dft", "known_error": "In our tests on 11 semiconductors with no atom heavier than tellurium, r²SCAN's split-off energies were typically 5% under the measured ones (in Carrier and Wei, arXiv:cond-mat/0403409), while its gaps are usually too narrow, and its spin splittings have had only one test against measurement (Sakano et al., arXiv:1205.3005)."}, "notes": ["The bands, and so the gap, were made self-consistent with spin–orbit coupling, with no atom moved.", "The crystal has an inversion, which with time reversal keeps every level twofold, so no band's spins are split.", "Coordinates of k are in the reciprocal axes of the conventional cell.", "The remaining notes are on the crystal's structure and ground state.", "In an intermetallic compound, boride, carbide or silicide of a transition metal, the gap in r²SCAN can be too wide as well as too narrow."], "values": {"r²SCAN_gap_without_the_coupling_eV": 0.6, "r²SCAN_gap_with_the_coupling_eV": 0.56, "valence_top_at": "Γ", "conduction_bottom_at": "zone-boundary point k = (0, 0.5, 1)", "valence_spin_splitting_meV": 0, "valence_spin_splitting_coefficient_α_eV_Å": 0, "conduction_spin_splitting_meV": 0, "conduction_spin_splitting_coefficient_α_eV_Å": 0}, "structure": {"cell": {"a": 5.797, "c": 28.512}, "sites": [["Cs", "3a", 0, 0, 0], ["Rb", "6c", 0, 0, 0.2495], ["K", "3b", 0, 0, 0.5], ["Au", "6c", 0, 0, 0.1286], ["Au", "6c", 0, 0, 0.38]], "relaxed_in": "r²SCAN", "starting_structure": "a calculated one from the Alexandria database"}, "ground_state": {"method": "r²SCAN", "program": "dft", "energy_above_hull_meV_per_atom": 30, "magnetic_order": "none"}, "notes_on_the_results": {"notes": ["Without the coupling, neither edge is a threefold level that lies clear of the other bands, so no split-off energy is given."]}, "run_times": {"this_property": ["r²SCAN+SOC single point with band energies (8 atoms, 64 k-points, with a search for the band edges over many further k-points): 9 s on 16 vCPUs (Intel Xeon)."]}}